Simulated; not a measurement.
{"formula": "YHfRhIr", "space_group": "F-43m", "property": "Bader charges", "method": {"name": "r²SCAN, with Bader's analysis of the density", "program": "our DFT code", "known_error": "In our tests on over 100 crystals, our DFT code's and VASP's mean charges of an element differed by 0.01 e in the median, and by about 0.3 e at most, in perchlorates, where our DFT code's match a calculation with all the electrons."}, "notes": ["A Bader charge is not an oxidation state: in a salt it's usually smaller, and in an alloy it also counts how the atoms share the space.", "Our own script averages the atoms' charges, and gives any maximum of the density on a bond between two like atoms of a non-metal or metalloid to those atoms.", "Electrons between the atoms, as in an electride, count as an atom's unless the density has a maximum there.", "The values leave out spin–orbit coupling."], "structure": {"cell": {"a": 6.666}, "sites": [["Y", "4a", 0, 0, 0], ["Hf", "4b", 0.5, 0.5, 0.5], ["Rh", "4c", 0.25, 0.25, 0.25], ["Ir", "4d", 0.75, 0.75, 0.75]], "relaxed_in": "r²SCAN", "starting_structure": "a calculated one from the Alexandria database"}, "values": {"mean_charges_e": {"Y": 1.66, "Hf": 1.67, "Rh": -1.33, "Ir": -2.0}, "mean_basin_volumes_Å3": {"Y": 13.1, "Hf": 13.9, "Rh": 21.6, "Ir": 25.6}}, "ground_state": {"method": "r²SCAN", "program": "our DFT code", "energy_above_hull_meV_per_atom": 87, "magnetic_order": "none"}, "run_times": {"this_property": ["Our DFT code, r²SCAN single point with Bader charges (4 atoms, 14×14×14 k-mesh): 16 s on 4 vCPUs (AMD EPYC)."]}}